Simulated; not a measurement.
{"fragment": "cyclo[CH2CH2CH2CH2CH2CH]", "formula": "C6H11", "face": "Rh(100)", "about": "Part of a network of reactions for the thermal atomic layer deposition of Rh on itself. The slab was cut from the crystal at rev-vdW-DF2's lattice (a = 3.811 Å), and is 7.6 Å thick, with its lowest 60% of atoms held. In rev-vdW-DF2 its surface energy is 14% above that of the lowest face that was tried, (111). In rev-vdW-DF2's tests of this slab with Cl, CO and an adatom, a finer k-mesh than the energies' moved an energy of adsorption by up to 0.01 eV (0.6%), a wider cell (where the site was the same) by 0.007 eV (0.4%), and more held layers by 0.02 eV (1.1%), where the percentages are of those energies' mean size.", "method": "Plane-wave PAW DFT. rev-vdW-DF2 made the structures and vibrations, from starts that learned potentials proposed, and r²SCAN+rVV10, optB88-vdW and RPBE are single points on those structures. optB88-vdW is close kin to rev-vdW-DF2, so their agreement shows little, and RPBE has no dispersion, so it binds large fragments too weakly. A star marks what is adsorbed. Each fragment is alone in its cell on a clean face, where a film that grows is crowded and rough. Energies are electronic, with no zero-point energy unless they say so. The slab is Rh80, with its lowest 48 atoms held, in a cell of 1.16 nm² by 27.5 Å, with a dipole correction. Its k-mesh is 2×2 shifted for structures and 3×3 for energies, which are extrapolated from a Gaussian smearing of 0.2 eV. Each energy had a search for lower electronic states. rev-vdW-DF2's also tested for a magnet, and the other methods have spin only where it found one. Free molecules and solids were relaxed in rev-vdW-DF2 too, in cells and meshes of their own, and each method has one cutoff for them and the slab. Atoms count as bonded within 1.22 times the sum of their covalent radii plus 0.1 Å, and hollows of different stacking aren't told apart. Wavenumbers are with the slab held still, so by the reduced mass the stretch of a bond to one of its atoms is too low, by up to about half where that atom is much the lighter.", "search": "The learned potential PET-MAD relaxed 112 starts, which were made by docking it at random sites. It then tried 96 changes to the lowest. Another learned potential relaxed 144 more starts. DFT relaxed 5 of the proposed structures.", "known_errors": ["Against 9 binding energies of H, O and small molecules on Ru, Rh and Ir, derived from measurements, the mean absolute error was 0.33 eV (29% of the mean size) in rev-vdW-DF2, 0.49 (43%) in r²SCAN+rVV10, 0.33 (29%) in optB88-vdW and 0.29 (25%) in RPBE. In rev-vdW-DF2, all of them were too strong. RPBE's error is mostly that of NH₃ and two alkanes, which it binds too weakly or not at all. In rev-vdW-DF2, 7 differences between them of over 0.2 eV (0.61 on average) were 25% off, and 100% had the right sign. So rev-vdW-DF2 missed our pass mark (0.2 eV and 25%, with differences under 50% off and 85% right in sign). Trends between faces are barely tested. No measured case had a halogen, a precursor or a large ligand, or was on Mo or a compound.", "A random 75 early fragments were searched again, about three times as hard and from another seed. In rev-vdW-DF2 that found a state over 0.1 eV lower (3% of a mean formation energy) in 6 of them, by at most 0.8 eV. The larger ones among them had had about 50 to 65 starts on PET-MAD, where later ones have 112."], "first_starts_that_became_something_else_on_PET-MAD": {"cyclo[CH2CH2CH2CH2CHCH]* + H*": 3, "cyclo[CCH2CH2CH2CH2CH2]* + H*": 1, "cyclo[CH2CH2CH2CHCHCH]* + 2 H*": 1}, "formation_energy_eV": {"reaction": "6 CH4(g) → cyclo[CH2CH2CH2CH2CH2CH]* + 6.5 H2(g)", "rev-vdW-DF2": 3.54, "r²SCAN+rVV10": 3.87, "optB88-vdW": 3.51, "RPBE": 5.79, "range": "2.28 eV, 55% of their mean size (0.36 eV without RPBE)", "signs": "agree"}, "in_rev-vdW-DF2": {"bonded": "C to 1 Rh", "bonds_to_the_slab_Å": {"C1–Rh(s)": [2.1]}, "own_bonds_Å": {"C1–C3": 1.52, "C3–C6": 1.53, "C6–C9": 1.53, "C9–C12": 1.53, "C1–C15": 1.52, "C12–C15": 1.53}, "bader_charge_e": -0.05, "bader_charges_e": {"C1": -0.1, "C3": 0.03, "C6": 0.03, "C9": 0.05, "C12": 0.03, "C15": 0.03}, "work_function_eV": {"clean": 5.37, "with_it": 4.62}, "d_band_centre_of_the_bonded_atoms_when_clean_eV": -1.69, "largest_move_of_a_slab_atom_Å": 0.06, "wavenumbers_cm-1": "30 50 77 109 151 195 273 334 414 422 449 575 736 778 804 841 850 875 915 993 1014 1020 1043 1074 1079 1100 1184 1217 1220 1248 1282 1290 1292 1319 1325 1371 1378 1384 1393 1430 2653 2658 2673 2692 2795 2856 2861 2907 2963 2966 2969", "poses_and_their_eV_above_it_on_the_structures_mesh": [["C to 1 Rh", 0.0], ["C to 1 Rh; H to 1 Rh", 0.08]], "structure_Å": "C1 0.00 0.00 2.15; H2 -1.11 -0.01 2.18; C3 0.52 1.28 2.80; H4 -0.02 1.41 3.77; H5 0.22 2.18 2.20; C6 2.02 1.29 3.06; H7 2.31 2.20 3.60; H8 2.55 1.33 2.07; C9 2.48 0.03 3.81; H10 3.58 0.04 3.93; H11 2.04 0.03 4.82; C12 2.05 -1.23 3.07; H13 2.36 -2.14 3.61; H14 2.58 -1.27 2.08; C15 0.54 -1.26 2.82; H16 0.26 -2.17 2.23; H17 0.02 -1.39 3.79; Rh(s) 0.22 -0.01 0.06"}, "run_times": ["a search for a fragment's poses with the learned potential PET-MAD (97 atoms): 701 s on 16 vCPUs (AMD EPYC).", "relaxations with a learned potential, and not DFT (97 atoms): 15 s on one shared H100.", "rev-vdW-DF2 relaxation of a slab, 6 runs (80 to 97 atoms): 67 to 1,327 s each on 16 vCPUs (AMD EPYC, Intel Xeon).", "rev-vdW-DF2 single point on a slab, with a search for lower electronic states, 3 runs (80 to 97 atoms): 27 to 740 s each on 16 vCPUs (AMD EPYC, Intel Xeon).", "r²SCAN+rVV10 single point on a slab, with a search for lower electronic states, 2 runs (80 to 97 atoms): 194 to 235 s each on 16 vCPUs (AMD EPYC).", "optB88-vdW single point on a slab, with a search for lower electronic states, 2 runs (80 to 97 atoms): 53 to 75 s each on 16 vCPUs (AMD EPYC).", "RPBE single point on a slab, with a search for lower electronic states, 2 runs (80 to 97 atoms): 59 to 303 s each on 16 vCPUs (AMD EPYC, Intel Xeon).", "rev-vdW-DF2 force constants of an adsorbate by finite differences in the DFT code, 3 runs (97 atoms): 1,190 to 1,924 s each on 16 vCPUs (Intel Xeon)."]}